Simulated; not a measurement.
{"formula": "MnCrTi3(PO4)6", "space_group": "P1", "property": "refractive index and optical absorption", "method": {"name": "r²SCAN+U by independent particles, moved to HSE06's gap, without excitons, local fields, phonons or spin–orbit coupling", "program": "dft", "known_error": "We have no test on magnets, and in our tests on 54 other crystals with direct gaps over 1.2 eV, it missed the refractive index measured below the gap by 3% on average."}, "notes": ["HSE06 can hold up moments and open a false gap in a compound that is really a metal, as many with one d electron or a mixed valence are.", "The onsets share the error of HSE06's gap. In our tests on 44 magnetic insulators of 3d metals, HSE06 missed the measured gap, mostly an edge of absorption, by 0.7 eV on average, and was usually too wide.", "The remaining notes are on the crystal's structure and ground state.", "In our tests on oxides, the gap in r²SCAN with a U missed measured ones by 0.5 eV on average, and was about as often too wide as too narrow.", "r²SCAN+U can choose the wrong magnetic order, or give one to a crystal that really has none.", "With a U, an order of the d orbitals can distort a crystal far more than it really does."], "caution": "Some of these results are doubtful; see the notes after them.", "values": {"refractive_index_at_long_wavelengths": 1.93, "electronic_permittivity": 3.71, "refractive_index_at_589_nm": 2.02, "refractive_index_at_589_nm_by_polarisation": {"at 21° from c": 1.92, "at 42° from b": 2.04, "at 34° from a": 2.11}, "birefringence_at_long_wavelengths": 0.125, "birefringence_at_589_nm": 0.186, "abbe_number": null, "onset_of_direct_absorption_at_1_per_μm_eV": 1.66, "onset_above_band_gap_eV": 0.0, "onset_of_direct_absorption_at_10_per_μm_eV": 2.53, "direct_absorption_at_589_nm_per_μm": 7.9, "efficiency_of_an_ideal_solar_cell_0.5_μm_thick_by_direct_absorption_percent": 28.4}, "structure": {"cell": {"a": 8.53, "b": 8.531, "c": 8.533, "alpha": 119.95, "beta": 119.75, "gamma": 90.11}, "sites": [["Mn", "1a", 0, 0, 0], ["Cr", "1a", 0.8544, 0.1483, 0.7139], ["Ti", "1a", 0.1438, 0.853, 0.2916], ["Ti", "1a", 0.3638, 0.6351, 0.7332], ["Ti", "1a", 0.6305, 0.3646, 0.268], ["P", "1a", 0.0267, 0.2459, 0.4914], ["P", "1a", 0.2434, 0.4548, 0.2144], ["P", "1a", 0.4588, 0.9712, 0.2146], ["P", "1a", 0.5425, 0.0317, 0.7881], ["P", "1a", 0.75, 0.5393, 0.784], ["P", "1a", 0.9661, 0.7567, 0.5133], ["O", "1a", 0.0033, 0.8191, 0.3908], ["O", "1a", 0.058, 0.0842, 0.326], ["O", "1a", 0.081, 0.2593, 0.0219], ["O", "1a", 0.1386, 0.719, 0.6495], ["O", "1a", 0.1792, 0.6158, 0.1932], ["O", "1a", 0.2091, 0.4195, 0.6659], ["O", "1a", 0.2617, 0.9391, 0.1808], ["O", "1a", 0.2863, 0.4893, 0.426], ["O", "1a", 0.3801, 0.9893, 0.5656], ["O", "1a", 0.4147, 0.4508, 0.2009], ["O", "1a", 0.4479, 0.7855, 0.0321], ["O", "1a", 0.4848, 0.1367, 0.1975], ["O", "1a", 0.514, 0.8621, 0.7974], ["O", "1a", 0.5518, 0.2167, 0.9673], ["O", "1a", 0.5798, 0.5462, 0.7995], ["O", "1a", 0.6195, 0.0121, 0.4346], ["O", "1a", 0.7056, 0.5034, 0.5718], ["O", "1a", 0.7381, 0.0652, 0.8185], ["O", "1a", 0.7846, 0.5834, 0.3391], ["O", "1a", 0.8175, 0.3818, 0.8131], ["O", "1a", 0.856, 0.2849, 0.3561], ["O", "1a", 0.9132, 0.7353, 0.9745], ["O", "1a", 0.9349, 0.92, 0.6782], ["O", "1a", 0.9963, 0.1873, 0.6216]], "relaxed_in": "r²SCAN+U (U = 1.7 eV on Mn, 1 eV on Cr and 1.4 eV on Ti)", "starting_structure": "a calculated one from the Materials Project"}, "ground_state": {"method": "r²SCAN+U", "program": "dft", "energy_above_hull_meV_per_atom": 22, "magnetic_order": "ferromagnetic", "kind_of_order_is_decided_in_this_method": false}, "notes_on_the_results": {"notes": ["Every transition is moved up by 1.13 eV, which makes the least direct gap 1.66 eV, as in HSE06. That is also its band gap.", "The transition across r²SCAN+U's least direct gap, at Γ, is weak: its Kane energy 2|p|²/m is 0.03 eV, as a mean over polarisations. No transition at that point up to 3.0 eV higher has a mean Kane energy of 1 eV.", "Some polarisation reaches 1 per μm at 1.66 eV, and at 1.75 eV all of them do, a spread of 0.08 eV. The first polarisation lies at 26° from c and the last at 54° from a, 87° apart.", "Up to 9 eV, the mean ε₂, smoothed, has peaks of 1.2 at 2.5 eV and 4.3 at 5.5 eV.", "Light of 589 nm lies above the direct gap, so the index there is the real part of a complex one, which we haven't tested and which can change fast with the wavelength. The mean index doesn't rise from 656 nm to 486, where it is 1.96 and 1.91, so it has no Abbe number.", "Sunlight (AM1.5G) offers 23.7 mA/cm² above the band gap of 1.66 eV, of which a film 500 nm thick on a mirror, with no reflection at its front, absorbs 22.7. With only the radiative loss of a perfect absorber with that gap, a film's efficiency would be 28.4%. That is as uncertain as the absorption near the edge.", "The shift exceeds the gap that it corrects, so the strength of the absorption near the edge is uncertain. Where that absorption is strong, the index is uncertain too, even at long wavelengths. In a magnet one shift for all transitions is crude, and those within an ion's own shell, which colour many such crystals, are missing.", "The remaining notes are on the crystal's structure and ground state.", "The crystal's relaxation began in space group R3 with 35 atoms in the primitive cell, and didn't keep that symmetry.", "The magnetic order is undecided, since the lowest states are too close to rank with confidence."]}, "run_times": {"this_property": ["HSE06 single point with band energies (35 atoms, 3×3×3 k-mesh, bands at 8 k-points, spin-polarised): 2.6 min on 32 vCPUs (AMD EPYC).", "r²SCAN+U single point with independent-particle optics, 2 runs (35 atoms, 160 k-points, spin-polarised): 9.6 min (1 k-point for the optics, 69 empty bands) and 60 min (123 empty bands) on 16 vCPUs (AMD EPYC).", "Together these used 20 vCPU-hours."]}}